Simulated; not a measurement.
{"formula": "La2Te", "space_group": "I4/mmm", "property": "surface energy and work function", "of": {"face": "(1 0 1)", "termination": "half a plane of La, with La at 0.80 Å and Te at 1.61 Å beneath it as cut"}, "method": {"name": "r²SCAN+rVV10 on a slab", "program": "dft", "known_error": "In our r²SCAN tests, work functions were 0.2 eV too low on average and up to 0.7 (37 faces of 16 crystals), and five elements' mean surface energies within 21% of measurement; compounds' are untested."}, "notes": ["The surface stress is rough: in our test on one face of a metal, it went from 0.8 to 1.9 N/m with the mesh and the thickness.", "The cut leaves half of one plane on each side, and a face that ends in a whole plane can have very different values.", "The cut breaks 18.7 La–La (3.24 to 4.14 Å) and 14.0 La–Te (3.32 to 3.40 Å) bonds per nm², for the two new faces together.", "The slab is bare and stoichiometric. A learned potential (PET-OMat) chose its cut and starting positions, from which r²SCAN+rVV10 relaxed it. A reconstruction may have been missed, and no other thickness was tried.", "The values leave out spin–orbit coupling."], "structure": {"cell": {"a": 4.581, "c": 18.156}, "sites": [["La", "4c", 0, 0.5, 0], ["La", "4e", 0, 0, 0.1791], ["Te", "4e", 0, 0, 0.3617]], "relaxed_in": "r²SCAN+rVV10", "starting_structure": "a calculated one from the Alexandria database", "slab": {"atoms": 36, "thickness_A": 13.3, "surface_cell": {"a": 4.58, "b": 18.73, "gamma": 90.0}}}, "values": {"surface_energy_J_per_m2": 1.0, "work_function_eV": 2.8, "tensile_surface_stress_averaged_over_directions_N_per_m": 1.0, "outer_atoms_move_out_from_slab_middle_A": {"La": -0.13}}, "ground_state": {"method": "r²SCAN+rVV10", "program": "dft", "energy_above_hull_meV_per_atom": 0, "magnetic_order": "none"}, "notes_on_the_results": {"notes": ["Another cut of this face gives 0.93 J/m², as the mean of its two sides.", "Another cut of this face gives 0.97 J/m², as the mean of its two sides."]}, "run_times": {"this_property": ["The learned potential PET-OMat, first guess at the structure, which DFT may not use (6 atoms): 8 s on 4 vCPUs (Intel Xeon).", "The learned potential PET-OMat, screening and relaxations of candidate slabs, 3 runs (at most 96 atoms): from 28 s (1 face) to 1.9 min (12 faces) on 16 vCPUs (AMD EPYC), summing to 3.0 min.", "r²SCAN+rVV10 relaxation in a fixed cell, 2 runs (cell with vacuum): 43 s (12 atoms, 64 k-points, 5 steps) and 4.2 min (18 atoms, 32 k-points, 6 steps) on 4 vCPUs (AMD EPYC).", "r²SCAN+rVV10 relaxation in a fixed cell, 4 runs (cell with vacuum): from 2.5 min (18 atoms, 32 k-points, 5 steps) to 3.6 min (36 atoms, 16 k-points, 6 steps) on 16 vCPUs (Intel Xeon), summing to 12 min.", "r²SCAN+rVV10 single point, 5 runs: from 52 s (12 atoms, 144 k-points, cell with vacuum) to 6.4 min (18 atoms, 72 k-points, cell with vacuum) on 4 vCPUs, summing to 15 min.", "r²SCAN+rVV10 single point, 6 runs: from 38 s (12 atoms, 648 k-points) to 2.6 min (36 atoms, 36 k-points, cell with vacuum) on 16 vCPUs (Intel Xeon), summing to 7.7 min.", "Together these used 7.5 vCPU-hours.", "These runs were for 6 cuts of its faces together."]}}